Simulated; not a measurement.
{"material": "amorphous As₂₈Ge₂₀Se₂₈Te₂₄", "family": "selector and phase-change alloys", "design": {"base": "Se", "second": "Te", "second_percent": 24, "third": "Ge", "third_percent": 20, "fourth": "As", "fourth_percent": 28}, "nominal_atomic_percent": {"As": 28.0, "Ge": 20.0, "Se": 28.0, "Te": 24.0}, "method": "A learned potential (a NEP) cooled 6 melts of about 100 atoms (starting temperature 1200 K) at 0.7 K/ps, under 0.3 GPa, and another, PET-MAD, annealed them. r²SCAN+rVV10 then relaxed each glass's atoms and volume at 0 K. The melts were cooled under a load, which was chosen to bring six trial glasses near their measured densities. So fast a quench leaves more disorder than a real glass has, and the composition may really crystallise or unmix. The cells were relaxed in r²SCAN+rVV10 at one k-point, without spin, first by VASP and then more tightly by our DFT code, which moved a cell's atoms by up to 0.46 Å. The density, the neighbours, the spectrum and HSE06's levels are our DFT code's, of the cells as it left them. The moduli, the formation energy and any dielectric constant are VASP's, of the cells as VASP had left them. A cell counts as relaxed if no force is over 0.15 eV/Å. A learned potential proposes how the ions follow a strain or a field, and directions in which it slides are pinned. That can leave one cell's modulus a fifth too high. The moduli are Voigt's averages, an upper bound. Neighbours are counted within 0.4 Å of the sum of their covalent radii but not across four-membered rings, and their means are over the atoms. The mean bond length averages each kind of bond's median. The formation energy is from the elements' crystals and molecules, whose runs had their own cutoff and k-meshes, with no correction. The electrons' responses are plain r²SCAN's. The spectrum is our DFT code's, of independent electrons on a 2×2×2 mesh, with the empty bands raised by HSE06's shift. Tauc's line is fitted where α is 100,000 to 400,000 per cm. The index is at 1550 nm, from that spectrum alone. The index leaves out the defects' absorption, below the Tauc gap or under 0.25 eV in r²SCAN. From that cut up to the foot of the range of Tauc's fit, or to 0.2 eV above the cut if that is higher, ε₂ is capped by a curve of Tauc's form, (1 − cut/E)², which is scaled to meet the spectrum there, so that ε₂ falls to zero with no step. That shape is a choice. The index's standard error holds the cut and the cap still. A nearly gapless cell's index can be a fifth from the others'. In plain r²SCAN the mean gap of the cells is 0.77 eV at Γ, but 0.63 eV on the spectrum's mesh, so a gap at Γ can overstate a cell's band gap.", "check_against_measurements": {"summary": "Against measurements on chalcogenide films and glasses, this method's mean error, and its root-mean-square error in a change, were: density 3% low and 4% (32 cases, and 1 with no value); Young's modulus 14% low and 20% (32 cases); index 7% high and 11% (18 cases); dielectric constant κ 4% high and 24% (8 cases, and 2 with no value); Tauc gap 22% low and 29% (27 cases). Over amorphous materials of all sorts, they were 1% high and 2% for 50 bond lengths, and 1% high and 13% for 53 coordination numbers. Between like materials the Tauc gap did no better than predicting no change. There were too few cases to judge dielectric constant κ. No formation energy or thermal conductivity was compared. The check didn't have the cap on the spectrum, or our DFT code's relaxation, spectra and levels, so the errors with those are untested.", "properties": {"density": {"bar": "met", "least_change_taken_as_resolved": "10%"}, "Young's modulus": {"bar": "missed, with an error in a change of 20%, against a bar of 13% and 44% for predicting no change", "least_change_taken_as_resolved": "22%"}, "refractive index": {"bar": "missed, with an error in a change of 11%, against a bar of 3.5% and 22% for predicting no change", "least_change_taken_as_resolved": "13%"}, "mean bond length": {"bar": "missed, with an error in a change of 2.7% among films, against a bar of 2% and 22% for predicting no change", "least_change_taken_as_resolved": "4%"}, "mean coordination number": {"bar": "missed, with an error in a change of 13% (15% among films), against a bar of 10% and 69% for predicting no change", "least_change_taken_as_resolved": "17%"}}, "failed": {"Tauc gap, between like materials": "an error in a change of 29%, against a bar of 9% and 24% for predicting no change"}}, "density_g_per_cm3": {"mean": 4.809, "standard_error": 0.025, "cells": 6}, "youngs_modulus_gpa": null, "refractive_index": {"mean": 3.32, "standard_error": 0.045, "cells": 6}, "static_dielectric_constant": {"mean": 15.108, "standard_error": 0.245, "cells": 3}, "tauc_gap_ev": {"mean": 1.003, "standard_error": 0.043, "cells": 6}, "mean_coordination": {"mean": 2.693, "standard_error": 0.007, "cells": 6}, "mean_bond_length_angstrom": {"mean": 2.508, "standard_error": 0.004, "cells": 6}, "formation_energy_ev_per_atom": {"mean": -0.013, "standard_error": 0.005, "cells": 6}, "reuss_lower_bound_on_youngs_modulus_gpa": null, "neighbours": {"As": {"As": {"number": 1.155, "median_distance_angstrom": 2.496}, "Ge": {"number": 0.494, "median_distance_angstrom": 2.482}, "Se": {"number": 0.661, "median_distance_angstrom": 2.424}, "Te": {"number": 0.702, "median_distance_angstrom": 2.633}}, "Ge": {"As": {"number": 0.692, "median_distance_angstrom": 2.482}, "Ge": {"number": 0.083, "median_distance_angstrom": 2.525}, "Se": {"number": 1.9, "median_distance_angstrom": 2.393}, "Te": {"number": 1.142, "median_distance_angstrom": 2.627}}, "Se": {"As": {"number": 0.661, "median_distance_angstrom": 2.424}, "Ge": {"number": 1.357, "median_distance_angstrom": 2.393}, "Te": {"number": 0.024, "median_distance_angstrom": 2.558}}, "Te": {"As": {"number": 0.819, "median_distance_angstrom": 2.633}, "Ge": {"number": 0.951, "median_distance_angstrom": 2.627}, "Se": {"number": 0.028, "median_distance_angstrom": 2.558}, "Te": {"number": 0.347, "median_distance_angstrom": 2.805}}}, "spectrum": {"note": "Near and below the gap it includes the defect states that so fast a quench leaves. There one cell's transition can dominate, and so coarse a mesh can exaggerate it.", "photon_energy_ev": [0.5, 1.0, 1.5, 2.0, 2.5, 3.0, 3.5, 4.0], "epsilon_2": [0.0, 0.458, 3.345, 6.401, 9.217, 10.234, 10.747, 10.683]}, "each_cells_hse06_gap_between_levels_at_gamma_ev": [1.178, 1.323, 0.9, 0.923, 0.827, 1.383], "hse06_shift_of_the_spectrum_ev": 0.387, "each_cells_refractive_index": [3.402, 3.326, 3.348, 3.375, 3.363, 3.092], "notes_on_the_results": {"why_null": "Values of youngs_modulus_gpa and reuss_lower_bound_on_youngs_modulus_gpa that aren't known to be sound are left out.", "remarks": ["Cell 4 gave no response to a field. As VASP had left it, its gap in r²SCAN is under 0.25 eV, which is too narrow for a finite field.", "HSE06's highest filled and lowest empty levels at Γ may be a defect's.", "HSE06's shift is how much further apart it puts the six levels on each side of the gap, on average, than r²SCAN does.", "Tauc's line is fitted to the cells' mean r²SCAN spectrum of independent electrons, raised by HSE06's shift, where α is 100,000 to 400,000 cm⁻¹.", "The cells that have a spectrum have a mean density of 4.809 g/cm³.", "The index depends on the place and the shape of its cut. With a linear ramp from 0.2 eV below the cut to 0.2 eV above it, in place of the cap, it would be 3.348."]}, "run_times": ["melt and quench on a learned NEP in LAMMPS, and an anneal on PET-MAD-S 1.6, 6 runs (100 atoms): 939 to 1,205 s each on 4 vCPUs (AMD EPYC).", "r²SCAN+rVV10 relaxation in our DFT code, 6 runs (100 atoms): 89 to 374 s each on 8 vCPUs (AMD EPYC, Intel Xeon).", "r²SCAN optical spectrum and HSE06 levels in our DFT code, 6 runs (100 atoms): 111 to 282 s each on 16 vCPUs (AMD EPYC, Intel Xeon)."]}